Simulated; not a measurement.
{"material": "amorphous SiO₂/largely crystalline HfO₂ with an oxide layer of 50% Be and 50% Nb", "family": "dipole layers between amorphous silica and largely crystalline hafnia", "design": {"dopant": "Nb", "codopant": "Be", "share": 50}, "added_cations_1e14_per_cm2": {"Be": 3.63, "Nb": 3.63}, "method": "Learned potentials made this structure. NEP89 quenched the two films, and PET-MAD relaxed them, and then, with every mass set to 25 u, melted the middle of the stack at 5000 K, held it at 3200 K for 4.5 ps, cooled it to 1400 K in 9 ps and then to 100 K, and relaxed it. r²SCAN at 500 eV (PAW, Γ point, dipole correction) then relaxed it for up to 12 steps, towards 0.12 eV/Å. Atoms tagged 0 stayed where the potentials put them, and those tagged 2 moved as one body. The undoped stacks' and crystalline oxides' values were calculated beforehand in the DFT code, with the same PAW files. A threshold shift is the vacuum step of a blank, which is the same stack with a layer of HfO₂, less this stack's.", "check_against_measurements": "This method missed its check: for six elements, differences between mean shifts were 0.32 V off, where 0.25 was allowed and predicting no change gives 0.44. That supports a large change's direction, and not its size. The other quantities are unchecked. No measured shift was compared for Be. No measured shift was compared for Nb.", "limits": "There is no silicon channel, gate metal or fixed charge, and the layer was put at the interface by hand. The potentials have no explicit long-range electrostatics. PET-MAD's energies favour large dipoles more than r²SCAN's do, so it probably exaggerates differences between layers. The slab's free faces can set its gap. The melt's height is fixed by an assumed volume for each oxide, which the added thickness mostly repeats.", "note": "This is one small glass. Its step scatters from glass to glass by 0.6 to 1.2 V, depending on the layer, so only the mean of many is a prediction. A state's shares are as the DFT code divides it among the atoms, and another division would give other shares.", "zero_of_the_shifts": "The blank only adds HfO₂ to HfO₂, which should shift nothing, yet its vacuum step lies 0.26 ± 0.05 V from that of the stack with no layer, for an unknown cause. So the zero of these shifts is unsure by about that much, and those from the blank were mostly more negative than the measured ones. This layer's mean shift is negative from the blank and positive from the stack with no layer, so the calculation doesn't show which way it moves a threshold.", "threshold_shift_of_all_cells_V": {"mean": -0.103, "standard_error": 0.074, "cells": 126, "mean_from_the_stack_with_no_layer": 0.166}, "r2SCAN": {"vacuum_step_hafnia_less_silica_eV": -0.779, "slab_gap_eV": 3.931, "highest_filled_state_shares": {"O": 0.95, "Si": 0.0, "Hf": 0.05, "Nb": 0.0, "Be": 0.0}, "lowest_empty_state_shares": {"O": 0.32, "Si": 0.01, "Hf": 0.09, "Nb": 0.57, "Be": 0.01}, "threshold_shift_V": -1.144, "largest_force_left_eV_per_angstrom": 0.107, "dopants": {"Be": {"effective_coordination_number": 2.91, "oxygen_bond_angstrom": 1.547, "share_of_its_oxygens_on_Si": 0.36, "share_of_its_oxygens_on_Hf": 0.55}, "Nb": {"effective_coordination_number": 4.21, "oxygen_bond_angstrom": 1.884, "share_of_its_oxygens_on_Si": 0.32, "share_of_its_oxygens_on_Hf": 0.53}}, "Si_O_Si_bridges": 40, "oxygens_on_one_Si": 16, "O_O_bonds": 0}, "structure_from_the_learned_potentials": {"cell_angstrom": [10.5, 10.5, 29.0], "elements": "O O O O O Si O Si O O O O Si O Si O Si O Si O O O O Si O Si Si Si O Si O O O Si O Si Si O Si Si O O Si O O Si O Si O O O O O O O Si Si O O O O Si O O O O O O Si O O Si O O O O Hf O Hf Hf Hf Hf O O O O O O O Hf O O O O O O Hf O Hf Hf O O O O O O Hf O O O O Hf O Hf O O O Hf O Hf O O O O Hf O O O O O Hf Hf Hf O O Hf Hf O O Hf O Hf Hf Hf O O Nb O O Nb O O O Nb O O O Be O Be Nb O O Be Be O", "tags": "1110100010101001100111111110100100011111110100100011001110100000010000101121112222212122212111212212111121221121212122222211221222121111121121121111111111111111111111", "positions_angstrom": [[2.663, 3.56, 12.003], [2.222, 7.781, 10.123], [5.832, 5.876, 12.534], [7.817, 4.798, 8.231], [0.194, 4.375, 12.339], [1.522, 1.25, 6.48], [5.402, 3.393, 7.974], [4.64, 0.647, 6.612], [4.037, 1.79, 10.416], [2.52, 8.545, 5.66], [4.225, 4.36, 10.086], [1.077, 5.396, 6.961], [4.386, 0.414, 9.66], [9.558, 6.74, 8.192], [8.636, 4.002, 7.075], [9.406, 1.002, 9.413], [2.704, 7.054, 18.833], [3.071, 0.876, 6.366], [10.462, 2.067, 8.834], [2.333, 6.093, 12.89], [4.369, 0.868, 14.265], [7.453, 6.52, 10.137], [0.938, 4.858, 17.593], [9.829, 5.561, 11.695], [7.762, 3.34, 17.445], [0.97, 8.227, 11.07], [0.186, 5.804, 16.439], [1.106, 8.886, 6.378], [9.421, 0.313, 12.048], [4.436, 5.568, 5.979], [0.708, 10.421, 5.918], [0.686, 2.722, 10.214], [4.964, 9.688, 5.978], [10.241, 6.297, 6.773], [1.336, 2.779, 5.875], [6.614, 9.654, 11.427], [5.544, 5.506, 14.12], [5.419, 6.818, 15.112], [4.11, 3.167, 11.206], [9.314, 10.331, 10.523], [4.021, 4.766, 14.311], [9.57, 5.037, 10.186], [2.011, 4.146, 6.507], [10.46, 9.215, 10.294], [1.316, 8.785, 8.004], [4.153, 4.334, 8.459], [8.587, 10.216, 14.602], [5.995, 3.208, 6.45], [0.04, 7.7, 5.995], [4.352, 5.691, 7.6], [0.136, 6.945, 11.596], [8.43, 5.934, 12.439], [7.597, 3.036, 6.344], [9.241, 5.176, 6.106], [2.945, 10.22, 9.525], [0.99, 3.058, 11.787], [7.097, 6.613, 11.758], [9.753, 3.099, 7.816], [6.744, 8.17, 12.068], [5.626, 4.54, 5.585], [3.855, 8.33, 7.899], [4.02, 8.399, 6.27], [4.667, 7.1, 5.533], [5.421, 1.825, 5.846], [1.115, 1.322, 8.025], [5.275, 9.91, 10.552], [2.792, 3.655, 7.86], [5.012, 0.698, 8.196], [2.661, 8.774, 8.922], [3.067, 4.83, 5.465], [5.198, 3.001, 12.391], [8.626, 5.834, 9.161], [6.434, 8.445, 18.647], [9.584, 4.983, 15.612], [2.329, 2.136, 23.533], [2.174, 2.878, 15.781], [4.057, 10.069, 19.376], [7.041, 5.922, 17.628], [7.579, 8.534, 23.106], [2.327, 5.947, 22.011], [0.578, 8.535, 23.109], [0.579, 3.283, 23.108], [7.579, 7.06, 21.718], [9.366, 0.531, 19.851], [0.578, 9.785, 21.524], [0.725, 2.136, 18.256], [0.579, 1.812, 21.719], [5.83, 7.388, 23.532], [0.579, 4.535, 21.526], [2.955, 4.567, 16.232], [9.326, 9.828, 23.48], [3.084, 8.268, 14.664], [2.414, 5.855, 19.918], [4.895, 8.848, 16.396], [9.327, 2.136, 23.532], [9.275, 3.313, 19.474], [4.079, 8.533, 23.11], [7.577, 1.811, 21.718], [5.923, 2.164, 17.534], [5.828, 5.947, 22.01], [0.757, 1.934, 12.874], [8.441, 2.455, 13.708], [5.827, 5.672, 19.933], [7.828, 8.345, 16.269], [2.328, 7.387, 23.535], [9.242, 8.52, 19.308], [5.827, 0.698, 22.008], [9.328, 7.386, 23.534], [5.84, 0.297, 19.99], [5.943, 3.198, 19.301], [4.076, 4.533, 21.527], [0.481, 9.678, 19.33], [7.578, 9.784, 21.523], [1.297, 1.232, 16.463], [4.076, 9.783, 21.525], [2.653, 3.295, 19.565], [2.326, 9.828, 23.483], [2.328, 0.698, 22.009], [0.579, 7.061, 21.719], [9.328, 0.699, 22.007], [5.828, 2.138, 23.533], [5.828, 4.579, 23.485], [3.456, 6.021, 17.753], [9.255, 5.885, 19.679], [7.578, 3.283, 23.109], [4.078, 1.811, 21.72], [10.296, 10.293, 17.47], [4.078, 7.06, 21.722], [7.576, 4.534, 21.525], [2.325, 4.578, 23.486], [7.563, 4.676, 19.268], [9.328, 5.948, 22.01], [7.616, 9.834, 19.443], [4.466, 3.68, 17.279], [4.704, 0.605, 17.682], [9.679, 9.11, 15.846], [4.25, 4.443, 19.314], [9.328, 4.577, 23.482], [2.244, 0.212, 19.862], [9.202, 1.847, 18.084], [5.829, 9.829, 23.482], [0.804, 3.912, 19.393], [8.251, 3.558, 15.42], [4.078, 3.283, 23.11], [7.82, 9.761, 10.358], [2.541, 10.303, 16.926], [1.675, 7.538, 13.833], [1.334, 7.927, 18.782], [10.005, 7.09, 17.173], [5.805, 1.635, 13.725], [0.535, 0.11, 14.925], [6.705, 4.598, 14.68], [9.664, 2.077, 16.039], [6.412, 7.561, 17.025], [10.463, 7.839, 14.575], [7.489, 0.731, 17.968], [1.558, 6.021, 15.519], [4.024, 10.127, 16.648], [6.446, 2.082, 15.495], [4.429, 8.011, 15.241], [9.672, 1.018, 13.782], [6.58, 0.278, 12.606], [1.567, 8.851, 12.428], [9.62, 7.109, 18.754], [2.971, 4.781, 13.101], [3.83, 8.163, 19.125]]}, "structure_after_r2SCAN": {"cell_angstrom": [10.5, 10.5, 29.0], "elements": "O O O O O Si O Si O O O O Si O Si O Si O Si O O O O Si O Si Si Si O Si O O O Si O Si Si O Si Si O O Si O O Si O Si O O O O O O O Si Si O O O O Si O O O O O O Si O O Si O O O O Hf O Hf Hf Hf Hf O O O O O O O Hf O O O O O O Hf O Hf Hf O O O O O O Hf O O O O Hf O Hf O O O Hf O Hf O O O O Hf O O O O O Hf Hf Hf O O Hf Hf O O Hf O Hf Hf Hf O O Nb O O Nb O O O Nb O O O Be O Be Nb O O Be Be O", "tags": "1110100010101001100111111110100100011111110100100011001110100000010000101121112222212122212111212212111121221121212122222211221222121111121121121111111111111111111111", "positions_angstrom": [[2.738, 3.577, 11.964], [2.245, 7.732, 10.068], [5.906, 5.909, 12.403], [7.817, 4.798, 8.231], [0.278, 4.413, 12.304], [1.522, 1.25, 6.48], [5.402, 3.393, 7.974], [4.64, 0.647, 6.612], [4.058, 1.794, 10.399], [2.52, 8.545, 5.66], [4.254, 4.379, 10.069], [1.077, 5.396, 6.961], [4.399, 0.409, 9.664], [9.558, 6.74, 8.192], [8.636, 4.002, 7.075], [9.406, 0.996, 9.368], [3.096, 7.154, 18.564], [3.071, 0.876, 6.366], [10.462, 2.067, 8.834], [2.542, 6.16, 12.643], [4.691, 0.978, 14.249], [7.493, 6.582, 10.104], [1.286, 4.916, 17.342], [9.886, 5.586, 11.67], [8.112, 3.401, 17.254], [1.006, 8.227, 11.007], [0.494, 5.858, 16.199], [1.106, 8.886, 6.378], [9.536, 0.318, 11.958], [4.436, 5.568, 5.979], [0.708, 10.421, 5.918], [0.707, 2.745, 10.185], [4.964, 9.688, 5.978], [10.241, 6.297, 6.773], [1.336, 2.779, 5.875], [6.677, 9.693, 11.382], [5.706, 5.508, 13.982], [5.692, 6.811, 14.975], [4.177, 3.173, 11.174], [9.354, 10.308, 10.46], [4.185, 4.822, 14.162], [9.568, 5.034, 10.182], [2.011, 4.146, 6.507], [10.481, 9.181, 10.214], [1.316, 8.785, 8.004], [4.153, 4.334, 8.459], [8.775, 10.204, 14.502], [5.995, 3.208, 6.45], [0.04, 7.7, 5.995], [4.352, 5.691, 7.6], [0.199, 6.954, 11.558], [8.5, 6.004, 12.414], [7.597, 3.036, 6.344], [9.241, 5.176, 6.106], [2.956, 10.211, 9.539], [1.067, 3.095, 11.743], [7.175, 6.685, 11.717], [9.753, 3.099, 7.816], [6.82, 8.231, 12.071], [5.626, 4.54, 5.585], [3.855, 8.33, 7.899], [4.02, 8.399, 6.27], [4.667, 7.1, 5.533], [5.421, 1.825, 5.846], [1.115, 1.322, 8.025], [5.31, 9.915, 10.542], [2.792, 3.655, 7.86], [5.012, 0.698, 8.196], [2.661, 8.774, 8.922], [3.067, 4.83, 5.465], [5.322, 3.056, 12.293], [8.626, 5.834, 9.161], [6.814, 8.521, 18.454], [9.858, 5.032, 15.417], [2.744, 2.247, 23.278], [2.448, 2.924, 15.49], [4.487, 10.117, 19.145], [7.374, 5.949, 17.397], [7.994, 8.644, 22.851], [2.742, 6.058, 21.756], [0.993, 8.645, 22.854], [0.994, 3.394, 22.853], [7.994, 7.171, 21.463], [9.771, 0.622, 19.599], [0.993, 9.896, 21.269], [1.083, 2.221, 17.949], [0.994, 1.923, 21.464], [6.244, 7.499, 23.277], [0.994, 4.646, 21.271], [3.22, 4.566, 16.082], [9.741, 9.938, 23.225], [3.437, 8.291, 14.416], [2.806, 5.979, 19.666], [5.234, 8.919, 16.171], [9.742, 2.247, 23.277], [9.648, 3.372, 19.25], [4.494, 8.644, 22.855], [7.992, 1.922, 21.463], [6.264, 2.194, 17.403], [6.243, 6.058, 21.755], [0.872, 1.967, 12.824], [8.519, 2.471, 13.522], [6.216, 5.783, 19.682], [8.131, 8.305, 16.066], [2.743, 7.498, 23.28], [9.658, 8.602, 19.079], [6.242, 0.809, 21.753], [9.743, 7.497, 23.279], [6.254, 0.429, 19.72], [6.31, 3.305, 19.116], [4.491, 4.644, 21.272], [0.898, 9.782, 19.084], [7.993, 9.895, 21.268], [1.607, 1.252, 16.148], [4.491, 9.894, 21.27], [3.009, 3.415, 19.319], [2.741, 9.939, 23.228], [2.742, 0.809, 21.754], [0.994, 7.172, 21.464], [9.743, 0.809, 21.752], [6.243, 2.248, 23.278], [6.242, 4.69, 23.23], [3.819, 6.114, 17.482], [9.666, 5.953, 19.435], [7.993, 3.394, 22.854], [4.493, 1.922, 21.465], [10.648, 10.38, 17.24], [4.493, 7.171, 21.467], [7.991, 4.645, 21.27], [2.74, 4.689, 23.23], [7.94, 4.747, 19.036], [9.744, 6.058, 21.755], [8.024, 9.902, 19.207], [4.783, 3.71, 17.085], [5.026, 0.657, 17.443], [9.972, 9.116, 15.687], [4.629, 4.55, 19.089], [9.743, 4.687, 23.227], [2.673, 0.287, 19.588], [9.57, 1.915, 17.84], [6.244, 9.94, 23.227], [1.151, 3.985, 19.159], [8.49, 3.623, 15.228], [4.493, 3.394, 22.855], [7.862, 9.739, 10.29], [2.88, 10.375, 16.566], [1.965, 7.577, 13.674], [1.753, 8.054, 18.481], [10.358, 7.145, 16.97], [6.085, 1.772, 13.629], [0.738, 0.082, 14.705], [6.855, 4.532, 14.457], [9.916, 2.114, 15.726], [6.706, 7.596, 16.851], [10.743, 7.836, 14.439], [7.878, 0.777, 17.724], [1.856, 6.047, 15.268], [4.372, 10.225, 16.35], [6.764, 2.131, 15.406], [4.762, 8.052, 15.048], [9.794, 1.041, 13.692], [6.734, 0.373, 12.488], [1.673, 8.897, 12.303], [9.994, 7.187, 18.534], [3.105, 4.842, 12.989], [4.254, 8.217, 18.878]]}, "run_times": ["melt and quench of 2 cells with the learned potential PET-MAD, 64 runs (166 atoms): 3,505 to 8,430 s each on 4 vCPUs (AMD EPYC).", "r²SCAN relaxation, 128 runs (166 atoms): 115 to 928 s each on 16 vCPUs (AMD EPYC, Intel Xeon).", "HSE06 single point, 4 runs (166 atoms): 408 to 660 s each on 16 vCPUs (AMD EPYC, Intel Xeon)."]}